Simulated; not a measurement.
{"formula": "KLa(CO3)2", "space_group": "C2/c", "property": "Bader charges", "method": {"name": "r²SCAN, with Bader's analysis of the density", "program": "our DFT code", "known_error": "In our tests on over 100 crystals, our DFT code's and VASP's mean charges of an element differed by 0.01 e in the median, and by about 0.3 e at most, in perchlorates, where our DFT code's match a calculation with all the electrons."}, "notes": ["A Bader charge is not an oxidation state: in a salt it's usually smaller, and in an alloy it also counts how the atoms share the space.", "Our own script averages the atoms' charges, and gives any maximum of the density on a bond between two like atoms of a non-metal or metalloid to those atoms.", "The remaining notes are on the crystal's structure and ground state.", "The gap in r²SCAN is typically 20 to 30% too narrow, by our tests."], "structure": {"cell": {"a": 8.75, "b": 9.943, "c": 7.127, "beta": 111.96}, "sites": [["K", "4e", 0, 0.1315, 0.25], ["La", "4e", 0, 0.6058, 0.25], ["C", "8f", 0.2381, 0.3847, 0.2739], ["O", "8f", 0.0963, 0.3862, 0.1226], ["O", "8f", 0.1697, 0.2185, 0.6933], ["O", "8f", 0.2228, 0.0121, 0.6105]], "relaxed_in": "r²SCAN", "starting_structure": "a calculated one from the Alexandria database"}, "values": {"mean_charges_e": {"K": 0.89, "La": 2.31, "C": 2.36, "O": -1.32}, "mean_basin_volumes_Å3": {"K": 19.9, "La": 18.4, "C": 3.3, "O": 16.5}}, "ground_state": {"method": "r²SCAN", "program": "our DFT code", "energy_above_hull_meV_per_atom": 0, "magnetic_order": "none"}, "run_times": {"this_property": ["Our DFT code, r²SCAN single point with Bader charges (20 atoms, 160 k-points): 15 s on 16 vCPUs (AMD EPYC)."]}}